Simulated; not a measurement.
{"formula": "Rh3Cu5", "space_group": "R-3m", "property": "electric field gradients and quadrupole couplings", "method": {"name": "r²SCAN", "program": "dft", "known_error": "In our tests on 74 crystals, none a known magnet or with a U, 83 quadrupole couplings lay typically 10% from the measured ones, but small ones can be far off, and in four salts with nearly degenerate d orbitals Fe's Mössbauer splittings were mostly 1.6 to 3 times too large."}, "notes": ["The gradients are for atoms at rest. Vzz is the tensor's principal value of largest size. A coupling is the size of eQVzz/h, for the isotope's tabulated quadrupole moment Q (Stone, IAEA, INDC(NDS)-0833, 2021). A site's number counts its element's sites in the structure's order.", "The gradients are those of the magnetic state, whose order, uneven filling of the orbitals or slight distortion can give a site a gradient or an asymmetry that the structure's symmetry forbids. Where it makes a site's atoms differ, the largest is given. An NQR line leaves out the hyperfine field of that order, which would split it."], "caution": "Some of these results are doubtful; see the notes after them.", "structure": {"cell": {"a": 5.234, "c": 12.689}, "sites": [["Rh", "9d", 0.5, 0, 0.5], ["Cu", "3a", 0, 0, 0], ["Cu", "3b", 0, 0, 0.5], ["Cu", "9e", 0.5, 0, 0]], "relaxed_in": "r²SCAN", "starting_structure": "a calculated one from the Alexandria database"}, "values": {"sites": {"Rh": {"Vzz_1e21_V_per_m2": 4.3, "asymmetry": 0.53}, "Cu1": {"Vzz_1e21_V_per_m2": -0.53, "asymmetry": 0.0, "Vzz_axis": "along c", "isotope": "63Cu", "quadrupole_coupling_size_MHz": 2.8, "highest_NQR_line_MHz": 1.4}, "Cu2": {"Vzz_1e21_V_per_m2": 0.37, "asymmetry": 0.0, "Vzz_axis": "along c", "isotope": "63Cu", "quadrupole_coupling_size_MHz": 1.96, "highest_NQR_line_MHz": 0.982}, "Cu3": {"Vzz_1e21_V_per_m2": -1.51, "asymmetry": 0.09, "Vzz_axis": "at 31° to its shortest bond (to Rh)", "isotope": "63Cu", "quadrupole_coupling_size_MHz": 8.01, "highest_NQR_line_MHz": 4.01}}}, "ground_state": {"method": "r²SCAN", "program": "dft", "energy_above_hull_meV_per_atom": 51, "magnetic_order": "ferromagnetic", "kind_of_order_is_decided_in_this_method": false}, "notes_on_the_results": {"notes": ["At Cu1, a coarser mesh of k-points changes the gradient by 6%.", "At Cu2, a coarser mesh of k-points changes the gradient by 6%.", "By Löwdin's projections, Cu1's d orbitals hold 9.70 electrons, and dxy + dx²−y² − (dxz + dyz)/2 − dz² is +0.06, with z along the axis of Vzz; Cu2's d orbitals hold 9.72 electrons, and dxy + dx²−y² − (dxz + dyz)/2 − dz² is −0.09, with z along the axis of Vzz; Cu3's d orbitals hold 9.77 electrons, and dxy + dx²−y² − (dxz + dyz)/2 − dz² is +0.05, with z along the axis of Vzz. These counts move charge from anions to cations, so they compare only between sites with like neighbours, and to about 0.03 electron. A positive imbalance makes Vzz more positive, but uneven p orbitals, which aren't counted, often outweigh it.", "At Rh, a coarser mesh of k-points may change the gradient by up to a quarter, or by 0.04 × 10²¹ V/m² where it is small.", "The remaining notes are on the crystal's structure and ground state.", "The magnetic order is undecided, since the lowest states are too close to rank with confidence. DFT often gives a metal weak moments that the real one lacks, so this one's may not be real."]}, "run_times": {"this_property": ["r²SCAN single point with electric field gradients, 2 runs (8 atoms, spin-polarised): 52 s (12×12×12 k-mesh) and 88 s (16×16×16 k-mesh) on 16 vCPUs (AMD EPYC).", "r²SCAN single point (8 atoms, 1,024 k-points, spin-polarised): 33 s on 16 vCPUs (AMD EPYC).", "Together these used 46 vCPU-minutes."]}}